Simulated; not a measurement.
{"formula": "ZnIrTaO6", "space_group": "P4_2nm", "property": "orbital make-up of the electronic states", "method": {"name": "r²SCAN, with Löwdin's projections of the states", "program": "our DFT code", "known_error": "In our tests on 61 crystals, our DFT code and VASP agreed within 0.05 eV on a centre and 1 point on a share nine times in ten, but another choice of orbitals often changes a share by 10 to 60% of itself, and typically moves a centre by 0.1 eV, or by 0.3 for an early metal's d and 0.7 for a metal's p."}, "notes": ["Our DFT code projects the states on free atoms' orbitals, made orthogonal by Löwdin's method, and our own script averages over energy, so counts and shares are approximate.", "A shell's centre is the mean energy of the middle 80% of its filled states, over all its element's atoms, and its marks are the means around their 10% and 90% points. Its count includes its share of the bonds, so a formally empty shell has one too.", "What a shell has below the lowest energy that is counted, as in the 2s bands of N, O and F, is left out, so its count can be short.", "In our tests against measurement (in arXiv:1505.05245 and arXiv:2007.11150), r²SCAN put the d states of Zn and Cd 1.6 to 3.2 eV too high.", "Energies are from the valence-band top, and states are counted down to −12 eV, or −17 for Zn 3d. A shell may have gaps between its marks, so its centre is a mean and needn't be a level. Weight in a distant band can pull a mark far out, and the centre too.", "The shares of the highest filled and the lowest empty state are means over any states that are degenerate with them. Those within 0.3 eV can differ, since a flatter band nearby can outweigh that state.", "The rest of the states lies in shells that aren't named, such as most elements' outer s, or in no orbital, as between the atoms. Most metals' empty p shells aren't projected on, so their neighbours' counts and shares take in part of that weight.", "These states are calculated without spin–orbit coupling, which would split Ir 5d and Ta 5d.", "The remaining notes are on the crystal's structure and ground state.", "The magnetic orders were compared without spin–orbit coupling, which is strong on Ir, and can change which is lowest.", "r²SCAN can choose the wrong magnetic order, or give one to a crystal that really has none."], "caution": "The crystal's structure or ground state is in some doubt; see the notes after the results.", "values": {"filled_shells": {"Zn 3d": {"electrons_per_atom": 9.9, "centre_eV": -5.06, "lower_mark_eV": -6.4, "upper_mark_eV": -3.0}, "Ir 5d": {"electrons_per_atom": 6.3, "centre_eV": -4.25, "lower_mark_eV": -7.4, "upper_mark_eV": -0.4}, "Ta 5d": {"electrons_per_atom": 2.3, "centre_eV": -4.96, "lower_mark_eV": -7.4, "upper_mark_eV": -2.1}, "O 2p": {"electrons_per_atom": 4.9, "centre_eV": -3.94, "lower_mark_eV": -7.0, "upper_mark_eV": -1.4}}, "shares_within_0.3_eV_of_the_valence_band_top_percent": {"Ir 5d": 48, "O 2p": 43, "Zn 3d": 3, "Ta 5d": 2, "the rest": 4}, "shares_within_0.3_eV_of_the_conduction_band_bottom_percent": {"Ir 5d": 53, "O 2p": 38, "Ta 5d": 6, "Zn 3d": 1, "the rest": 2}, "shares_of_the_highest_filled_state_percent": {"Ir 5d": 49, "O 2p": 38, "Zn 3d": 5, "Ta 5d": 3, "the rest": 4}, "shares_of_the_lowest_empty_state_percent": {"Ir 5d": 54, "O 2p": 35, "Ta 5d": 9, "Zn 3d": 1, "the rest": 2}}, "structure": {"cell": {"a": 4.644, "c": 9.282}, "sites": [["Zn", "2a", 0, 0, 0], ["Ir", "2a", 0, 0, 0.3325], ["Ta", "2a", 0, 0, 0.6649], ["O", "4c", 0.1905, 0.1905, 0.4996], ["O", "4c", 0.1996, 0.1996, 0.1742], ["O", "4c", 0.2091, 0.2091, 0.823]], "relaxed_in": "r²SCAN", "starting_structure": "a calculated one from the Alexandria database"}, "ground_state": {"method": "r²SCAN", "program": "our DFT code", "energy_above_hull_meV_per_atom": 70, "magnetic_order": "antiferromagnetic"}, "notes_on_the_results": {"notes": ["The remaining notes are on the crystal's structure and ground state.", "The ground state's band edges weren't searched for again with spin–orbit coupling, so its gap with that may be too wide.", "Without a U, the gap in r²SCAN of a compound with moments on an open d shell can be several times too narrow.", "By the formula's charges, its Ir has four 5d electrons, and in an octahedron spin–orbit coupling usually leaves such an ion with no moment (J = 0). So the real crystal may well have no moments on Ir, and no order of them. In our tests K₂OsBr₆ and Ba₂YIrO₆ kept their moments even with the coupling, though both are really non-magnetic (Warzanowski et al., doi:10.1103/PhysRevB.108.125120, 2023; and Hammerath et al., arXiv:1707.06027, 2017)."]}, "run_times": {"this_property": ["Our DFT code, r²SCAN single point with density of states (36 atoms, 5×5×5 k-mesh, 9×9×9 k-mesh for the density of states, spin-polarised): 1.7 min on 16 vCPUs (AMD EPYC)."]}}